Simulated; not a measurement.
{"formula": "Ti4CrPd3", "space_group": "P4/mmm", "property": "plasma frequency and Fermi velocity", "method": {"name": "r²SCAN", "program": "The DFT code and BoltzTraP2 26.3.1", "known_error": "In our tests on 28 metals, its plasma frequencies missed the measured ones by 13% in the median and were mostly too high, most of all in the magnets Fe and FeSn, at 1.7 and 2.6 times the measured."}, "notes": ["BoltzTraP2 interpolated the bands from 1071 irreducible k-points. The sums over the Fermi surface are at 300 K, without spin–orbit coupling. The plasma frequency is Drude's, unscreened. All electrons are taken to have one mean free path λ, which isn't calculated. Correlations that make electrons heavier are left out.", "These are the figures of the magnetic order that is given, and can change much with that order.", "The remaining notes are on the crystal's structure and ground state.", "r²SCAN puts the magnetic metals Cr, Fe and Co too low in energy beside many of their compounds, so one that has been made can seem unstable, most of all where that element is among its competing phases.", "r²SCAN can give a metal moments that are too large, or that the real one lacks, and can choose the wrong order."], "caution": "The crystal's structure or ground state is in some doubt; see the notes after the results.", "structure": {"cell": {"a": 2.942, "c": 14.122}, "sites": [["Ti", "2g", 0, 0, 0.111], ["Ti", "2g", 0, 0, 0.3696], ["Cr", "1c", 0.5, 0.5, 0], ["Pd", "1d", 0.5, 0.5, 0.5], ["Pd", "2h", 0.5, 0.5, 0.2363]], "relaxed_in": "r²SCAN", "starting_structure": "a calculated one from the Alexandria database"}, "values": {"plasma_frequency_eV": 3.31, "rms_fermi_velocity_1e5_m_per_s": 3.09, "resistivity_times_mean_free_path_1e-16_ohm_m2": 14.8, "lowest_plasma_frequency_eV": 2.83, "highest_plasma_frequency_eV": 3.53, "resistivity_times_mean_free_path_along_best_axis_1e-16_ohm_m2": 13.2, "resistivity_times_mean_free_path_along_worst_axis_1e-16_ohm_m2": 19.6, "spin_polarisation_of_current_percent": -6}, "ground_state": {"method": "r²SCAN", "program": "dft", "energy_above_hull_meV_per_atom": 41, "magnetic_order": "ferromagnetic", "kind_of_order_is_decided_in_this_method": false}, "notes_on_the_results": {"notes": ["The plasma frequency is 3.53 eV in the ab plane and 2.83 along c, with a root mean square of 3.31.", "The resistivity times λ is 13.2 × 10⁻¹⁶ Ω m² in the ab plane and 19.6 along c, with a harmonic mean of 14.8.", "The mean plasma frequency is 2.27 eV for the majority spin and 2.41 eV for the minority spin, which add in squares. In these sums the two spins have 0.36 and 0.31 states per eV and atom, with root-mean-square velocities of 2.90 and 3.30 × 10⁵ m/s. With one relaxation time, the current's spin polarisation is 6%, in favour of the minority spin.", "The remaining notes are on the crystal's structure and ground state.", "The magnetic order is undecided, since the lowest states are too close to rank with confidence."]}, "run_times": {"this_property": ["r²SCAN single point with band energies, 8 runs (8 atoms, 784 k-points, spin-polarised): from 14 s (bands at 77 k-points) to 34 s (bands at 429 k-points) on 16 vCPUs (AMD EPYC), summing to 3.2 min.", "BoltzTraP2, band interpolation and Boltzmann transport, 4 runs (8 atoms): from 6 s (19 bands, 77 irreducible k-points) to 12 s (19 bands, 1,071 irreducible k-points) on 4 vCPUs (AMD EPYC), summing to 32 s.", "Together these used 53 vCPU-minutes."]}}